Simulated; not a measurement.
{"formula": "SrFeAlO4", "space_group": "I-4", "property": "band gap and magnetic moments under pressure", "method": {"name": "r²SCAN+U (U = 2.5 eV on Fe), from cells of slightly less and more volume with the shape and atoms relaxed, at 0 K", "program": "dft", "known_error": "In our tests of r²SCAN on nine mostly stiff crystals without moments, the gap's dE/d ln V was on average 1.0 eV from the measured one and its dE/dP 7 meV per GPa, though a soft crystal's error per GPa can be many times that, and those tests say nothing of a magnet's slopes."}, "notes": ["The remaining notes are on the crystal's structure and ground state.", "In our tests on oxides, the gap in r²SCAN with a U missed measured ones by 0.5 eV on average, and was about as often too wide as too narrow.", "r²SCAN+U can choose the wrong magnetic order, or give one to a crystal that really has none."], "structure": {"cell": {"a": 5.365, "c": 7.281}, "sites": [["Sr", "2a", 0, 0, 0], ["Fe", "2c", 0, 0.5, 0.25], ["Al", "2b", 0, 0, 0.5], ["O", "8g", 0.152, 0.2333, 0.3708]], "relaxed_in": "r²SCAN+U (U = 2.5 eV on Fe)", "starting_structure": "a calculated one from the Alexandria database"}, "values": {"gap_slope_with_pressure_meV_per_GPa": -139, "gap_slope_with_log_volume_eV": 6.14, "least_direct_gap_slope_with_log_volume_eV": 6.35, "log_moment_slope_with_log_volume": 0.04, "hydrostatic_bulk_modulus_GPa": 44.1}, "ground_state": {"method": "r²SCAN+U", "program": "dft", "energy_above_hull_meV_per_atom": 108, "band_gap_eV": 3.2, "magnetic_order": "antiferromagnetic"}, "notes_on_the_results": {"notes": ["With 2% less and more volume (steps of 0.02 in ln V), and the shape and atoms relaxed, in the same magnetic order, the pressure changes by +0.92 and −0.84 GPa, which is a bulk modulus of 44.1 GPa. Each 1% of volume changes a by −0.03% and c by 1.05%.", "The r²SCAN+U gap changes by −126 meV when squeezed and by +119 meV when stretched, so dE/d ln V is 6.14 eV and dE/dP is −139.1 meV per GPa.", "The least direct gap changes by −129 meV when squeezed and by +125 meV when stretched, so its dE/d ln V is 6.35 eV and its dE/dP is −143.9 meV per GPa.", "The integral of the spin density's size, which is 0.72 μB per atom, changes by −0.09% when squeezed and by +0.08% when stretched, so d ln m/d ln V is 0.04."]}, "run_times": {"this_property": ["r²SCAN+U relaxation in a fixed cell, 7 runs (14 atoms, 192 k-points, spin-polarised): from 13 s (2 steps) to 27 s (5 steps) on 16 vCPUs (AMD EPYC), summing to 2.3 min.", "r²SCAN+U single point with band energies, 3 runs (14 atoms, 192 k-points, spin-polarised): from 17 s to 36 s (both of those: bands at 52 k-points) on 16 vCPUs, summing to 74 s.", "Together these used 57 vCPU-minutes."]}}